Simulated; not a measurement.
{"formula": "Ba3YGa2O8", "space_group": "C2/m", "property": "refractive index and optical absorption", "method": {"name": "r²SCAN by independent particles, moved to HSE06's gap, without excitons, local fields, phonons or spin–orbit coupling", "program": "dft", "known_error": "We have no test on magnets, and in our tests on 54 other crystals with direct gaps over 1.2 eV, it missed the refractive index measured below the gap by 3% on average."}, "notes": ["In a magnet one shift for all transitions is crude, and those within an ion's own shell, which colour many such crystals, are missing.", "The onsets share the error of HSE06's gap. We have no test on such magnets, and in our tests on 44 magnetic insulators of 3d metals HSE06 missed the measured gap by 0.7 eV on average.", "Coordinates of k are in the reciprocal axes of the conventional cell.", "The remaining notes are on the crystal's structure and ground state.", "Where the moments lie on non-metals, the gap in r²SCAN can be far narrower than a hybrid functional's.", "r²SCAN can choose the wrong magnetic order, or give one to a crystal that really has none."], "caution": "The crystal's structure or ground state is in some doubt; see the notes after the results.", "values": {"refractive_index_at_long_wavelengths": 1.9, "electronic_permittivity": 3.6, "refractive_index_at_589_nm": 1.97, "refractive_index_at_589_nm_by_polarisation": {"along b": 1.84, "along c": 1.93, "perpendicular to the bc plane": 2.14}, "birefringence_at_long_wavelengths": 0.186, "birefringence_at_589_nm": 0.297, "abbe_number": 11, "onset_of_direct_absorption_at_1_per_μm_eV": 2.84, "onset_above_band_gap_eV": 0.2, "onset_of_direct_absorption_at_10_per_μm_eV": 3.1, "direct_absorption_at_589_nm_per_μm": 0, "efficiency_of_an_ideal_solar_cell_0.5_μm_thick_by_direct_absorption_percent": 6.0}, "structure": {"cell": {"a": 10.338, "b": 5.925, "c": 7.494, "beta": 93.89}, "sites": [["Ba", "2a", 0, 0, 0], ["Ba", "4i", 0.3319, 0, 0.3378], ["Y", "2c", 0, 0, 0.5], ["Ga", "4i", 0.3373, 0, 0.7759], ["O", "4i", 0.1605, 0, 0.7247], ["O", "4i", 0.3894, 0, 0.015], ["O", "8j", 0.0996, 0.2522, 0.3386]], "relaxed_in": "r²SCAN", "starting_structure": "a calculated one from the Alexandria database"}, "ground_state": {"method": "r²SCAN", "program": "dft", "energy_above_hull_meV_per_atom": 66, "magnetic_order": "ferromagnetic", "kind_of_order_is_decided_in_this_method": false}, "notes_on_the_results": {"notes": ["Every transition is moved up by 1.26 eV, which makes the least direct gap 2.78 eV, as in HSE06. The band gap in HSE06 is 2.63 eV, and without phonons nothing is absorbed between the two.", "The transition across r²SCAN's least direct gap, at a point near k = (0.84, 0, −0.31), is forbidden or nearly so: its Kane energy 2|p|²/m is under 0.01 eV. No transition at that point up to 3.0 eV higher has a mean Kane energy of 1 eV.", "Some polarisation reaches 1 per μm at 2.82 eV, and at 2.94 eV all of them do, a spread of 0.13 eV. The first polarisation lies at 26° from a and the last along b, 90° apart.", "Up to 10 eV, the mean ε₂, smoothed by 0.1 eV, has peaks of 2.0 at 3.2 eV and 5.2 at 8.5 eV.", "Sunlight (AM1.5G) offers 4.7 mA/cm² above the band gap of 2.63 eV, of which a film 500 nm thick on a mirror, with no reflection at its front, absorbs 2.8 by direct transitions. With only the radiative loss of a perfect absorber with that gap, a film's efficiency would be 6.0%.", "The remaining notes are on the crystal's structure and ground state.", "The crystal's relaxation began in space group P-3m1 with 14 atoms in the primitive cell, and didn't keep that symmetry.", "The magnetic order is undecided, since the lowest states are too close to rank with confidence.", "The gap depends on the order: in r²SCAN and on the same k-points, another state, with opposed spins and no net moment, has a gap that is 0.12 eV wider."]}, "run_times": {"this_property": ["HSE06 single point with band energies (14 atoms, 36 k-points, bands at 5 k-points, spin-polarised): 35 s on 16 vCPUs (AMD EPYC).", "r²SCAN single point with independent-particle optics (14 atoms, 180 k-points, 90-point k-mesh for the optics, 125 bands, k·p interpolation between the k-points, spin-polarised): 40 s on 16 vCPUs (AMD EPYC).", "r²SCAN single point with independent-particle optics (14 atoms, 180 k-points, 1 k-point for the optics, 42 empty bands, spin-polarised): 25 s on 16 vCPUs (AMD EPYC).", "Together these used 27 vCPU-minutes."]}}